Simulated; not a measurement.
{"property": "binding of a point defect to a dislocation", "host": "ZnO", "host_structure": "wurtzite", "dislocation": "threading screw (c-type) dislocation", "burgers_vector": "[0001], 5.21 Å long", "line": "[0001]", "form": "a bonding from a further search", "defect": "In in place of Zn", "series": ["Substitutes for Zn, and its vacancy, at the threading screw (c-type) dislocation in ZnO, by defect", "In in place of Zn at the dislocations of ZnO, by dislocation"], "definition": "The defect's energy in the perfect crystal less that at its best place found at the core, each over the same cell without it, so that a positive value means attraction. The defect is defined by the atoms added and removed, and may take any shape. The main value has the Fermi level at the middle of each method's own gap, and on each side the charge that HSE06 makes stable there, among those found. The cores' own bands keep their filling.", "cell": "A periodic cell of 672 atoms, 10.4 Å long along the line, has two straight dislocations of opposite sign. Each lies 19 Å from the nearest other, and the cell was strained to cancel its mean stress, except along the line. One dislocation takes the defect.", "method": "Plane-wave PAW DFT in our DFT code, at 0 K, with no vibrations or spin–orbit coupling. Every run has a cutoff of 330 eV (the middle of its fade, and below the program's default for many elements) and Gaussian smearing of 0.01 eV. r²SCAN relaxed the structures, at its own lattice. The values in HSE06 and a dielectric-dependent r²SCAN hybrid (23.0% exact exchange, which is 1/ε∞ in r²SCAN) are single points on those. Each supercell's energy follows our DFT code's search for lower electronic states, magnetic ones included. The reference is a perfect supercell of 672 atoms with the same length along the line. Forces are under 0.02 eV/Å, at the k-point (¼, ¼, ¼). Charged cells have Kumagai and Oba's correction, with r²SCAN's static permittivity (a mean of 9.1), and the two cells are aligned by the potential at the atoms farthest from the cores. A charge counts only where our own test finds its carriers bound to the defect, and not spread through the cell or along a core. A carrier that only a hybrid's own relaxation would trap is missed.", "search": "At the core the learned potential PET-MAD made 62 relaxations, from unlike sites and from random leaps. At each charge of the main search another learned potential relaxed 42 starts. DFT relaxed 17 structures: the lowest of those and some sites picked for their strain or bonding, and at other charges its own lowest and some with a bond opened. The perfect crystal was searched likewise, with 3 in DFT.", "known_errors": "This kind of calculation missed its small check against measurements. In Si, r²SCAN binds neutral O 44% and neutral B 90% more strongly than measured, and neutral Au 53% more weakly, though measurements average over sites. A weaker check of sites, mostly against images of nitride alloys, passed with 9 of 10: in eight cases in GaN, AlN and diamond (four from one experiment) r²SCAN puts the solute on the observed side of the core, as its size alone would, and in GaN it picks the dislocation that gathers more Al, but not the one that gathers more Mg. Binding energies in other hosts, and the charge levels, are unchecked. In 15 repeats, a cell with 1.8 times the atoms changed r²SCAN's binding by 0.025 eV (3%) on average, and by up to 0.08 eV (20%) for a charged dopant in GaAs. In 5, a longer line changed it by 0.016 eV (1%) on average. In 29 random cases, two searches from different seeds, one twice as wide and neither with exchanges of atoms, gave main values within 0.05 eV in 25. For a vacancy and an interstitial in SiC they differed by 0.6 and 0.7 eV (19 and 66%). In 6 cases the energy at some charge differed by over 0.1 eV, so the other charges and the levels are less sure. On 67 bindings in 14 semiconductors, r²SCAN in VASP differed by 0.024 eV (2%) on average, and at most by 0.18 eV (43%), for Cu in InP. That leaves out five in which VASP ended in another spin state, and those in which it gave no value. In 58 tests of r²SCAN, PBEsol and RPBE on small cells, these settings gave forces within 0.5% of those at 600 eV with the default cores.", "charge": {"at_the_core": 1, "in_the_perfect_crystal": 1}, "binding_energy_eV": {"r²SCAN": 0.9, "HSE06": 0.83, "dielectric-dependent r²SCAN hybrid": 0.84}, "agreement": "All find attraction. They span 0.07 eV, or 8% of their mean size.", "by_charge": {"+1": {"r²SCAN at the core": "6 O at 2.19–2.72 Å, 0.0 μB", "r²SCAN in the perfect crystal": "4 O at 2.06–2.07 Å, 0.0 μB", "binding_eV": {"r²SCAN": 0.9, "HSE06": 0.83}}, "0": {"r²SCAN at the core": "4 O + 1 Zn at 2.11–2.61 Å, 1.0 μB, but not stable while the clean core is neutral, so the core itself may hold these carriers", "r²SCAN in the perfect crystal": "leaves electrons in a band"}, "−1": {"r²SCAN at the core": "3 O + 1 Zn at 2.12–2.57 Å, 0.0 μB, but not stable while the clean core is neutral, so the core itself may hold these carriers", "r²SCAN in the perfect crystal": "leaves electrons in a band"}, "−3": {"r²SCAN at the core": "leaves electrons in a band", "r²SCAN in the perfect crystal": "not calculated"}}, "charge_levels": {"about": "Transitions between the charges that count, in eV above the perfect crystal's valence edge, so with no shallow, hydrogen-like ones. HSE06 has only the charges that r²SCAN makes stable, or nearly so, in or near its gap, at the core or in the crystal. The core's are given only within the window in which the clean core stays neutral, as judged by the clean array's bands and by opening or forming a bond to trap two carriers, with like trials of one. Here it's narrowed by a deeper trap, which separate runs found by relaxing a guest's charged form without the guest.", "r²SCAN": {"crystal's_gap": 1.26, "in_the_perfect_crystal": "none found", "window": [0.1, 1.17], "at_the_core": "none found", "binding_eV_with_the_Fermi_level_at_the_window's_ends": [0.9, 0.9]}, "HSE06": {"crystal's_gap": 2.54, "in_the_perfect_crystal": "none found", "window": [0.81, 2.42], "at_the_core": "none found", "binding_eV_with_the_Fermi_level_at_the_window's_ends": [0.83, 0.83]}}, "by_place": {"about": "r²SCAN's binding at each unlike place that it relaxed, with the charge +1 there and in the perfect crystal.", "columns": ["x from the core's middle (Å)", "y", "the clean site's volume (% over the crystal's)", "nearest atoms", "binding (eV)"], "rows": [[0.9, -1.5, 7.7, "6 O at 2.19–2.72 Å", 0.9], [2.8, -1.1, -0.6, "4 O at 2.05–2.16 Å", 0.35], [-3.1, -0.7, 0.9, "4 O at 2.04–2.11 Å", 0.28], [9.7, 10.3, 0.0, "4 O at 2.06–2.07 Å", 0.04, "between the dislocations"], [-0.2, -1.0, 8.8, "4 O at 2.05–2.16 Å", 0.0], [0.2, -0.9, 3.2, "5 O at 2.11–2.31 Å", -0.14], [-2.0, 2.2, -9.1, "4 O at 2.02–2.07 Å", -0.44]]}, "structures_in_r²SCAN": {"about": "Of the main states. Atoms are given in Å from the guest, with z along the line, and at the core y normal to {1-100}. The crystal's nearest neighbours are 1.97 Å apart. A Löwdin charge depends on its basis, and suits only a comparison of the two places.", "clean_core": {"period_ang": 10.42, "in_10.42_ang_of_line": {"rings_of_3_4_5_or_7_atoms": {"4": 4}, "atoms_without_their_four_usual_neighbours": {"O bonded to 3 Zn": 2, "Zn bonded to 3 O": 2}}, "shortest_and_longest_bonds_ang": {"Zn–O": [1.87, 2.15]}, "least_and_greatest_bond_angle_deg": [79, 162]}, "at_the_core": {"ang_from_the_core's_middle": 1.8, "clean_site's_Voronoi_volume_percent_over_the_crystal's": 7.7, "clean_site's_neighbours": {"O": 4}, "electron's_potential_energy_at_the_clean_site_over_the_far_atoms'_eV": -0.58, "nearest_atoms": "6 O at 2.19–2.72 Å", "ang_off_its_site": 0.41, "host_atoms_that_moved_over_0.3_bonds": 0, "Lowdin_charge_e": 0.99, "moment_added_to_the_cell_muB": 0.0, "charge_correction_eV": 0.05, "atoms": ["In 0.00 0.00 0.00", "O -1.07 0.42 -1.86", "O 0.65 -0.15 2.09", "O 2.08 0.73 -0.08", "O 0.65 -1.97 -0.76", "O -2.14 -0.38 0.61", "O -0.87 2.55 -0.33", "Zn -2.77 -0.42 -1.34", "Zn 2.25 0.57 -2.10", "Zn 0.69 -2.16 2.37", "Zn -0.98 -3.12 -0.56", "Zn -0.32 0.99 3.20", "Zn -1.29 2.28 -2.18", "O 1.00 -0.43 -3.27", "O -0.76 -3.11 1.42"]}, "in_the_perfect_crystal": {"nearest_atoms": "4 O at 2.06–2.07 Å", "ang_off_its_site": 0.01, "host_atoms_that_moved_over_0.3_bonds": 0, "Lowdin_charge_e": 0.97, "moment_added_to_the_cell_muB": 0.0, "charge_correction_eV": 0.05, "atoms": ["In 0.00 0.00 0.00", "O -1.69 -0.98 -0.63", "O 1.70 -0.98 -0.63", "O 0.00 1.96 -0.63", "O 0.00 0.00 2.07", "O 0.00 0.00 -3.13", "Zn 1.67 -0.96 -2.65", "Zn -1.67 -0.96 -2.65", "Zn 0.00 1.92 -2.65", "Zn -1.66 -0.96 2.69", "Zn 1.66 -0.96 2.69", "Zn 0.00 1.92 2.69", "Zn -1.66 2.87 0.03", "Zn -3.32 0.01 0.03", "Zn 1.65 -2.88 0.03", "Zn 3.32 0.01 0.03", "Zn 1.67 2.87 0.03", "Zn -1.65 -2.88 0.03"]}}, "run_times": ["r²SCAN relaxation of the host alone in the dipole's cell, with a search for lower electronic states, in our DFT code (672 atoms): 1,068 s on 32 vCPUs (AMD EPYC).", "a search of a defect's sites and shapes, with the learned potential PET-MAD, 2 runs (672 atoms): 193 to 247 s each on 16 vCPUs (Intel Xeon).", "r²SCAN relaxation of the defect in the dipole's cell, with a search for lower electronic states, in our DFT code, 17 runs (672 atoms): 38 to 128 s each on one H100.", "relaxations with a learned potential, and not DFT, 7 runs (672 atoms): 8 to 15 s each on one shared H100.", "r²SCAN relaxation of the host after the guest has left, in the dipole's cell, with a search for lower electronic states, in our DFT code, 6 runs (672 atoms): 42 to 49 s each on one H100.", "HSE06 single point of the defect in the dipole's cell, with a search for lower electronic states, in our DFT code, 2 runs (672 atoms): 84 s each on one H100.", "HSE06 single point of the host alone in the dipole's cell, with a search for lower electronic states, in our DFT code (672 atoms): 81 s on one H200.", "r²SCAN relaxation of carriers that the clean core traps, in the dipole's cell, with a search for lower electronic states, in our DFT code, 2 runs (672 atoms): 901 to 4,729 s each on 32 vCPUs (AMD EPYC).", "r²SCAN relaxation of carriers that the clean core traps, in the dipole's cell, with a search for lower electronic states, in our DFT code, 7 runs (672 atoms): 38 to 135 s each on one H100.", "HSE06 single point of carriers that the clean core traps, in the dipole's cell, with a search for lower electronic states, in our DFT code (672 atoms): 85 s on one H100.", "dielectric-dependent r²SCAN hybrid single point of the defect in the dipole's cell, with a search for lower electronic states, in our DFT code (672 atoms): 111 s on one H100.", "dielectric-dependent r²SCAN hybrid single point of the host alone in the dipole's cell, with a search for lower electronic states, in our DFT code (672 atoms): 113 s on one H100.", "r²SCAN relaxation of the host alone in the perfect supercell, with a search for lower electronic states, in our DFT code (672 atoms): 620 s on 32 vCPUs (AMD EPYC).", "r²SCAN relaxation of the defect in the perfect supercell, with a search for lower electronic states, in our DFT code, 3 runs (672 atoms): 657 to 787 s each on 32 vCPUs (AMD EPYC).", "HSE06 single point of the defect in the perfect supercell, with a search for lower electronic states, in our DFT code (672 atoms): 87 s on one H100.", "HSE06 single point of the host alone in the perfect supercell, with a search for lower electronic states, in our DFT code (672 atoms): 86 s on one H200.", "dielectric-dependent r²SCAN hybrid single point of the defect in the perfect supercell, with a search for lower electronic states, in our DFT code (672 atoms): 101 s on one H200.", "dielectric-dependent r²SCAN hybrid single point of the host alone in the perfect supercell, with a search for lower electronic states, in our DFT code (672 atoms): 106 s on one H200."]}